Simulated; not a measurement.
{"formula": "K2Ge3As3", "space_group": "Pnnm", "property": "orbital make-up of the electronic states", "method": {"name": "r²SCAN+rVV10, with Löwdin's projections of the states", "program": "our DFT code", "known_error": "In our tests on 61 crystals, our DFT code and VASP agreed within 0.05 eV on a centre and 1 point on a share nine times in ten, but another choice of orbitals often changes a share by 10 to 60% of itself, and typically moves a centre by 0.1 eV, or by 0.3 for an early metal's d and 0.7 for a metal's p."}, "notes": ["Our DFT code projects the states on free atoms' orbitals, made orthogonal by Löwdin's method, and our own script averages over energy, so counts and shares are approximate.", "A shell's centre is the mean energy of the middle 80% of its filled states, over all its element's atoms, and its marks are the means around their 10% and 90% points. Its count includes its share of the bonds, so a formally empty shell has one too.", "Energies are from the valence-band top, and states are counted down to −17 eV. A shell may have gaps between its marks, so its centre is a mean and needn't be a level. Weight in a distant band can pull a mark far out, and the centre too.", "The shares of the highest filled and the lowest empty state are means over any states that are degenerate with them. Those within 0.3 eV can differ, since a flatter band nearby can outweigh that state.", "The rest of the states lies in shells that aren't named, such as most elements' outer s, or in no orbital, as between the atoms. Most metals' empty p shells aren't projected on, so their neighbours' counts and shares take in part of that weight.", "The remaining notes are on the crystal's structure and ground state.", "The gap in r²SCAN+rVV10 is typically 20 to 30% too narrow, by our tests."], "structure": {"cell": {"a": 13.961, "b": 16.365, "c": 3.786}, "sites": [["K", "4g", 0.0933, 0.098, 0], ["K", "4g", 0.375, 0.2172, 0], ["Ge", "4g", 0.0796, 0.4686, 0], ["Ge", "4g", 0.2157, 0.8994, 0], ["Ge", "4g", 0.3236, 0.7764, 0], ["As", "4g", 0.0711, 0.3176, 0], ["As", "4g", 0.3268, 0.0179, 0], ["As", "4g", 0.3906, 0.4193, 0]], "relaxed_in": "r²SCAN+rVV10", "starting_structure": "a measured one from the Crystallography Open Database"}, "values": {"filled_shells": {"K 3p": {"electrons_per_atom": 6.0, "centre_eV": -14.42, "lower_mark_eV": -14.5, "upper_mark_eV": -14.3}, "Ge 4s": {"electrons_per_atom": 1.4, "centre_eV": -8.41, "lower_mark_eV": -12.3, "upper_mark_eV": -3.8}, "Ge 4p": {"electrons_per_atom": 2.6, "centre_eV": null, "lower_mark_eV": null, "upper_mark_eV": -0.8}, "As 4s": {"electrons_per_atom": 1.6, "centre_eV": -10.26, "lower_mark_eV": -12.5, "upper_mark_eV": -4.9}, "As 4p": {"electrons_per_atom": 3.7, "centre_eV": -2.4, "lower_mark_eV": -6.6, "upper_mark_eV": -0.5}}, "shares_within_0.3_eV_of_the_valence_band_top_percent": {"As 4p": 71, "Ge 4p": 20, "As 4s": 2, "Ge 4s": 2, "the rest": 5}, "shares_within_0.3_eV_of_the_conduction_band_bottom_percent": {"As 4p": 36, "Ge 4s": 25, "Ge 4p": 21, "As 4s": 5, "the rest": 13}, "shares_of_the_highest_filled_state_percent": {"As 4p": 71, "Ge 4p": 20, "Ge 4s": 3, "As 4s": 2, "the rest": 4}, "shares_of_the_lowest_empty_state_percent": {"As 4p": 42, "Ge 4s": 29, "Ge 4p": 13, "As 4s": 5, "the rest": 11}}, "ground_state": {"method": "r²SCAN+rVV10", "program": "our DFT code", "energy_above_hull_meV_per_atom": 0, "magnetic_order": "none"}, "notes_on_the_results": {"notes": ["Part of Ge 4p lies far down, among the s bands, which pull its lower mark down to −10.3 eV, and can pull its centre too, which comes out at −3.50 eV, so neither is given as a value.", "The highest energy at which K 3p holds most of the states is −14.26 eV, and the next band begins 0.85 eV above that."]}, "run_times": {"this_property": ["Our DFT code, r²SCAN+rVV10 single point with density of states (32 atoms, 63 k-points, 240-point k-mesh for the density of states): 3.2 min on 16 vCPUs (AMD EPYC)."]}}